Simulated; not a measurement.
{"series": "added I, on bare Al(110)", "what_changes": "the coverage", "about": "These values are gathered from the members' own records, and the series may have further members that aren't given here. A pair of members is compared in the methods that have both. The methods disagree on it if two put it in opposite orders, each by more than any stated margin, and it's otherwise too close to tell if one is within that margin. Signs are counted likewise. A percentage is null where the mean size is within the margin. Agreement between methods doesn't show that they're right.", "quantities": [{"quantity": "the mean energy of 1/2 I₂(g) → I(surface), in eV", "methods_and_checks": ["r²SCAN+rVV10, on the lowest structures that a search on learned potentials and DFT's relaxations found. A mean or a change counts from the starting surface. RPBE and rev-vdW-DF2 are single points on the r²SCAN+rVV10 structures and lattice, and of those only rev-vdW-DF2 has dispersion. The cell keeps the untreated lattice, so a modified layer can be strained. Energies have no zero-point, thermal or spin–orbit terms, and none is a barrier. Against measurements, r²SCAN+rVV10 overbound atoms on metals by a mean 12% of their bonds (28% for halogens), where RPBE erred by 5%, and its shifts of levels were off by 38%. Both missed our marks."], "members": [{"member": "1.1 per nm², or 1/8 for each (1×1) cell of the unreconstructed face", "note": "The added atoms lie on the surface, and break none of its back bonds.", "r²SCAN+rVV10": -1.74, "RPBE": -1.29, "rev-vdW-DF2": -1.59}, {"member": "2.2 per nm², or 1/4 for each (1×1) cell of the unreconstructed face", "note": "The added atoms lie on the surface, and break none of its back bonds.", "r²SCAN+rVV10": -1.77, "RPBE": -1.3, "rev-vdW-DF2": -1.61}, {"member": "4.4 per nm², or 1/2 for each (1×1) cell of the unreconstructed face", "note": "The added atoms lie on the surface, and break none of its back bonds.", "r²SCAN+rVV10": -1.75, "RPBE": -1.27, "rev-vdW-DF2": -1.61}, {"member": "6.7 per nm², or 3/4 for each (1×1) cell of the unreconstructed face", "note": "The added atoms lie on the surface, and break none of its back bonds.", "r²SCAN+rVV10": -1.64, "RPBE": -1.05, "rev-vdW-DF2": -1.49}, {"member": "8.9 per nm², or 1 for each (1×1) cell of the unreconstructed face", "note": "Back bonds broken in the cell: 7. Added atoms that lie beneath a neighbour: 2. Atoms other than H, N, O, S and halogens that lie over 1.2 Å from the starting places that they best match: 1 Al (up to 5.9 Å; 1 lifted by over 1.5 Å, and at most 4.4).", "r²SCAN+rVV10": -1.54, "RPBE": -1.01, "rev-vdW-DF2": -1.41}, {"member": "13.3 per nm², or 3/2 for each (1×1) cell of the unreconstructed face", "note": "Back bonds broken in the cell: 20. Added atoms that lie beneath a neighbour: 6. Atoms other than H, N, O, S and halogens that lie over 1.2 Å from the starting places that they best match: 3 Al (up to 7.1 Å; 3 lifted by over 1.5 Å, and at most 6.7). Its own record lists a doubt.", "r²SCAN+rVV10": -1.44, "RPBE": -0.96, "rev-vdW-DF2": -1.34}], "agreement": {"margin": 0.03, "all methods": {"on_each_member's_sign": {"agree": 6, "disagree": 0}, "on_each_pair's_order": {"agree": 12, "disagree": 0, "too_close_to_tell": 3}}, "RPBE against r²SCAN+rVV10": {"on_each_member's_sign": {"agree": 6, "disagree": 0}, "on_each_pair's_order": {"agree": 12, "disagree": 0, "too_close_to_tell": 3}, "mean_difference": 0.5, "mean_absolute_difference_as_percent_of_the_mean_size": 30.4, "mean_absolute_difference_in_changes_between_members_as_percent_of_their_mean_size": 37.0}, "rev-vdW-DF2 against r²SCAN+rVV10": {"on_each_member's_sign": {"agree": 6, "disagree": 0}, "on_each_pair's_order": {"agree": 12, "disagree": 0, "too_close_to_tell": 3}, "mean_difference": 0.138, "mean_absolute_difference_as_percent_of_the_mean_size": 8.4, "mean_absolute_difference_in_changes_between_members_as_percent_of_their_mean_size": 15.5}}}, {"quantity": "the change of the work function, in eV", "methods_and_checks": [{"for": ["1.1 per nm², or 1/8 for each (1×1) cell of the unreconstructed face", "2.2 per nm², or 1/4 for each (1×1) cell of the unreconstructed face", "4.4 per nm², or 1/2 for each (1×1) cell of the unreconstructed face", "6.7 per nm², or 3/4 for each (1×1) cell of the unreconstructed face"], "about": "r²SCAN+rVV10, on the lowest structures that a search on learned potentials and DFT's relaxations found. A mean or a change counts from the starting surface. RPBE and rev-vdW-DF2 are single points on the r²SCAN+rVV10 structures and lattice, and of those only rev-vdW-DF2 has dispersion. The cell keeps the untreated lattice, so a modified layer can be strained. Energies have no zero-point, thermal or spin–orbit terms, and none is a barrier. Against measurements, r²SCAN+rVV10 overbound atoms on metals by a mean 12% of their bonds (28% for halogens), where RPBE erred by 5%, and its shifts of levels were off by 38%. Both missed our marks."}, {"for": ["8.9 per nm², or 1 for each (1×1) cell of the unreconstructed face", "13.3 per nm², or 3/2 for each (1×1) cell of the unreconstructed face"], "about": "r²SCAN+rVV10, on the lowest structures that a search on learned potentials and DFT's relaxations found. A mean or a change counts from the starting surface. RPBE and rev-vdW-DF2 are single points on the r²SCAN+rVV10 structures and lattice, and of those only rev-vdW-DF2 has dispersion. The cell keeps the untreated lattice, so a modified layer can be strained. Energies have no zero-point, thermal or spin–orbit terms, and none is a barrier. Against measurements, r²SCAN+rVV10 overbound atoms on metals by a mean 12% of their bonds (28% for halogens), where RPBE erred by 5%, and its shifts of levels were off by 38%. Both missed our marks. A rebuilt layer's shift of levels depends on the structure that its search ended in, which all the methods share. In 76 such layers a second search moved it by a mean 22% (0.24 eV) in r²SCAN+rVV10, and by up to 2 eV, with a change of sign. It moved 78 plain overlayers' shifts by a mean 4%, and seven of those by 0.05 to 0.5 eV."}], "members": [{"member": "1.1 per nm², or 1/8 for each (1×1) cell of the unreconstructed face", "r²SCAN+rVV10": 0.1, "RPBE": 0.11, "rev-vdW-DF2": 0.12}, {"member": "2.2 per nm², or 1/4 for each (1×1) cell of the unreconstructed face", "r²SCAN+rVV10": 0.16, "RPBE": 0.18, "rev-vdW-DF2": 0.2}, {"member": "4.4 per nm², or 1/2 for each (1×1) cell of the unreconstructed face", "r²SCAN+rVV10": 0.28, "RPBE": 0.29, "rev-vdW-DF2": 0.33}, {"member": "6.7 per nm², or 3/4 for each (1×1) cell of the unreconstructed face", "r²SCAN+rVV10": 0.55, "RPBE": 0.49, "rev-vdW-DF2": 0.54}, {"member": "8.9 per nm², or 1 for each (1×1) cell of the unreconstructed face", "r²SCAN+rVV10": 1.18, "RPBE": 1.11, "rev-vdW-DF2": 1.12}, {"member": "13.3 per nm², or 3/2 for each (1×1) cell of the unreconstructed face", "note": "Its own record lists a doubt.", "r²SCAN+rVV10": 0.73, "RPBE": 0.71, "rev-vdW-DF2": 0.71}], "agreement": {"margin": 0.03, "all methods": {"on_each_member's_sign": {"agree": 6, "disagree": 0}, "on_each_pair's_order": {"agree": 15, "disagree": 0}}, "RPBE against r²SCAN+rVV10": {"on_each_member's_sign": {"agree": 6, "disagree": 0}, "on_each_pair's_order": {"agree": 15, "disagree": 0}, "mean_difference": -0.0183, "mean_absolute_difference_as_percent_of_the_mean_size": 6.3, "mean_absolute_difference_in_changes_between_members_as_percent_of_their_mean_size": 9.3}, "rev-vdW-DF2 against r²SCAN+rVV10": {"on_each_member's_sign": {"agree": 6, "disagree": 0}, "on_each_pair's_order": {"agree": 15, "disagree": 0}, "mean_difference": 0.00333, "mean_absolute_difference_as_percent_of_the_mean_size": 6.7, "mean_absolute_difference_in_changes_between_members_as_percent_of_their_mean_size": 10.3}}}, {"quantity": "the energy to take off Al(g), in eV", "methods_and_checks": ["r²SCAN+rVV10. Each value is one local removal from the lowest structure that a search found, with ligands from within 5 Å. What stays behind was only relaxed, so a value is an upper bound, and can jump by several eV between members with the atom that was within reach and how well its hole heals. All the methods share those structures, so their agreement doesn't make such a jump a trend in etching. None has been checked against a measurement. RPBE and rev-vdW-DF2 are single points on the r²SCAN+rVV10 structures and lattice, and of those only rev-vdW-DF2 has dispersion. The cell keeps the untreated lattice, so a modified layer can be strained. Energies have no zero-point, thermal or spin–orbit terms, and none is a barrier."], "members": [{"member": "1.1 per nm², or 1/8 for each (1×1) cell of the unreconstructed face", "note": "Bonds cut: 7 Al–Al and 1 Al–I.", "r²SCAN+rVV10": 3.86, "RPBE": 3.22, "rev-vdW-DF2": 3.43}, {"member": "2.2 per nm², or 1/4 for each (1×1) cell of the unreconstructed face", "note": "Bonds cut: 7 Al–Al and 1 Al–I.", "r²SCAN+rVV10": 3.95, "RPBE": 3.31, "rev-vdW-DF2": 3.52}, {"member": "4.4 per nm², or 1/2 for each (1×1) cell of the unreconstructed face", "note": "Bonds cut: 7 Al–Al and 1 Al–I.", "r²SCAN+rVV10": 4.0, "RPBE": 3.35, "rev-vdW-DF2": 3.57}], "agreement": {"margin": 0.03, "all methods": {"on_each_member's_sign": {"agree": 3, "disagree": 0}, "on_each_pair's_order": {"agree": 3, "disagree": 0}}, "RPBE against r²SCAN+rVV10": {"on_each_member's_sign": {"agree": 3, "disagree": 0}, "on_each_pair's_order": {"agree": 3, "disagree": 0}, "mean_difference": -0.643, "mean_absolute_difference_as_percent_of_the_mean_size": 16.3, "mean_absolute_difference_in_changes_between_members_as_percent_of_their_mean_size": 7.1}, "rev-vdW-DF2 against r²SCAN+rVV10": {"on_each_member's_sign": {"agree": 3, "disagree": 0}, "on_each_pair's_order": {"agree": 3, "disagree": 0}, "mean_difference": -0.43, "mean_absolute_difference_as_percent_of_the_mean_size": 10.9, "mean_absolute_difference_in_changes_between_members_as_percent_of_their_mean_size": 0.0}}}, {"quantity": "the energy to take off AlI(g), in eV", "methods_and_checks": ["r²SCAN+rVV10. Each value is one local removal from the lowest structure that a search found, with ligands from within 5 Å. What stays behind was only relaxed, so a value is an upper bound, and can jump by several eV between members with the atom that was within reach and how well its hole heals. All the methods share those structures, so their agreement doesn't make such a jump a trend in etching. None has been checked against a measurement. RPBE and rev-vdW-DF2 are single points on the r²SCAN+rVV10 structures and lattice, and of those only rev-vdW-DF2 has dispersion. The cell keeps the untreated lattice, so a modified layer can be strained. Energies have no zero-point, thermal or spin–orbit terms, and none is a barrier."], "members": [{"member": "1.1 per nm², or 1/8 for each (1×1) cell of the unreconstructed face", "note": "Bonds cut: 7 Al–Al and 2 Al–I. It had none of its 1 ligand, and took 1 from other atoms.", "r²SCAN+rVV10": 2.74, "RPBE": 1.78, "rev-vdW-DF2": 2.21}, {"member": "2.2 per nm², or 1/4 for each (1×1) cell of the unreconstructed face", "note": "Bonds cut: 7 Al–Al and 1 Al–I. It had 1 of its 1 ligand already. With the rest in its lowest known form it would be 2.74 eV in r²SCAN+rVV10.", "r²SCAN+rVV10": 2.84, "RPBE": 1.81, "rev-vdW-DF2": 2.3}, {"member": "4.4 per nm², or 1/2 for each (1×1) cell of the unreconstructed face", "note": "Bonds cut: 7 Al–Al and 1 Al–I. It had 1 of its 1 ligand already.", "r²SCAN+rVV10": 2.91, "RPBE": 1.81, "rev-vdW-DF2": 2.37}, {"member": "6.7 per nm², or 3/4 for each (1×1) cell of the unreconstructed face", "note": "Bonds cut: 7 Al–Al and 1 Al–I. It had 1 of its 1 ligand already.", "r²SCAN+rVV10": 2.59, "RPBE": 1.24, "rev-vdW-DF2": 2.08}, {"member": "13.3 per nm², or 3/2 for each (1×1) cell of the unreconstructed face", "note": "Bonds cut: 3 Al–I. It had 1 of its 1 ligand already. Its own record lists a doubt.", "r²SCAN+rVV10": 2.11, "RPBE": 1.2, "rev-vdW-DF2": 1.8}], "agreement": {"margin": 0.03, "all methods": {"on_each_member's_sign": {"agree": 5, "disagree": 0}, "on_each_pair's_order": {"agree": 7, "disagree": 0, "too_close_to_tell": 3}}, "RPBE against r²SCAN+rVV10": {"on_each_member's_sign": {"agree": 5, "disagree": 0}, "on_each_pair's_order": {"agree": 7, "disagree": 0, "too_close_to_tell": 3}, "mean_difference": -1.07, "mean_absolute_difference_as_percent_of_the_mean_size": 40.6, "mean_absolute_difference_in_changes_between_members_as_percent_of_their_mean_size": 55.1}, "rev-vdW-DF2 against r²SCAN+rVV10": {"on_each_member's_sign": {"agree": 5, "disagree": 0}, "on_each_pair's_order": {"agree": 10, "disagree": 0}, "mean_difference": -0.486, "mean_absolute_difference_as_percent_of_the_mean_size": 18.4, "mean_absolute_difference_in_changes_between_members_as_percent_of_their_mean_size": 26.5}}}, {"quantity": "the energy to take off AlI₃(g), in eV", "methods_and_checks": ["r²SCAN+rVV10. Each value is one local removal from the lowest structure that a search found, with ligands from within 5 Å. What stays behind was only relaxed, so a value is an upper bound, and can jump by several eV between members with the atom that was within reach and how well its hole heals. All the methods share those structures, so their agreement doesn't make such a jump a trend in etching. None has been checked against a measurement. RPBE and rev-vdW-DF2 are single points on the r²SCAN+rVV10 structures and lattice, and of those only rev-vdW-DF2 has dispersion. The cell keeps the untreated lattice, so a modified layer can be strained. Energies have no zero-point, thermal or spin–orbit terms, and none is a barrier."], "members": [{"member": "4.4 per nm², or 1/2 for each (1×1) cell of the unreconstructed face", "note": "Bonds cut: 7 Al–Al and 5 Al–I. It had 1 of its 3 ligands, and took 2 from other atoms.", "r²SCAN+rVV10": 2.48, "RPBE": 1.11, "rev-vdW-DF2": 2.25}, {"member": "6.7 per nm², or 3/4 for each (1×1) cell of the unreconstructed face", "note": "Bonds cut: 7 Al–Al and 4 Al–I. It had 2 of its 3 ligands, and took 1 from other atoms.", "r²SCAN+rVV10": 1.94, "RPBE": -0.13, "rev-vdW-DF2": 1.65}, {"member": "8.9 per nm², or 1 for each (1×1) cell of the unreconstructed face", "note": "Bonds cut: 2 Al–I. It had 3 of its 3 ligands already.", "r²SCAN+rVV10": 1.21, "RPBE": -0.15, "rev-vdW-DF2": 1.14}, {"member": "13.3 per nm², or 3/2 for each (1×1) cell of the unreconstructed face", "note": "Bonds cut: 2 Al–I. It had 3 of its 3 ligands already. Its own record lists a doubt.", "r²SCAN+rVV10": 0.93, "RPBE": -0.35, "rev-vdW-DF2": 0.84}], "agreement": {"margin": 0.03, "all methods": {"on_each_member's_sign": {"agree": 1, "disagree": 3}, "on_each_pair's_order": {"agree": 5, "disagree": 0, "too_close_to_tell": 1}}, "RPBE against r²SCAN+rVV10": {"on_each_member's_sign": {"agree": 1, "disagree": 3}, "on_each_pair's_order": {"agree": 5, "disagree": 0, "too_close_to_tell": 1}, "mean_difference": -1.52, "mean_absolute_difference_as_percent_of_the_mean_size": 92.7, "mean_absolute_difference_in_changes_between_members_as_percent_of_their_mean_size": 44.2}, "rev-vdW-DF2 against r²SCAN+rVV10": {"on_each_member's_sign": {"agree": 4, "disagree": 0}, "on_each_pair's_order": {"agree": 6, "disagree": 0}, "mean_difference": -0.17, "mean_absolute_difference_as_percent_of_the_mean_size": 10.4, "mean_absolute_difference_in_changes_between_members_as_percent_of_their_mean_size": 14.9}}}, {"quantity": "the energy to take off AlI₂(g), in eV", "methods_and_checks": ["r²SCAN+rVV10. Each value is one local removal from the lowest structure that a search found, with ligands from within 5 Å. What stays behind was only relaxed, so a value is an upper bound, and can jump by several eV between members with the atom that was within reach and how well its hole heals. All the methods share those structures, so their agreement doesn't make such a jump a trend in etching. None has been checked against a measurement. RPBE and rev-vdW-DF2 are single points on the r²SCAN+rVV10 structures and lattice, and of those only rev-vdW-DF2 has dispersion. The cell keeps the untreated lattice, so a modified layer can be strained. Energies have no zero-point, thermal or spin–orbit terms, and none is a barrier."], "members": [{"member": "8.9 per nm², or 1 for each (1×1) cell of the unreconstructed face", "note": "Bonds cut: 2 Al–I. It had 2 of its 2 ligands already.", "r²SCAN+rVV10": 2.24, "RPBE": 1.38, "rev-vdW-DF2": 2.09}, {"member": "13.3 per nm², or 3/2 for each (1×1) cell of the unreconstructed face", "note": "Bonds cut: 2 Al–I. It had 2 of its 2 ligands already. Its own record lists a doubt.", "r²SCAN+rVV10": 2.16, "RPBE": 1.35, "rev-vdW-DF2": 2.07}], "agreement": {"margin": 0.03, "all methods": {"on_each_member's_sign": {"agree": 2, "disagree": 0}, "on_each_pair's_order": {"agree": 0, "disagree": 0, "too_close_to_tell": 1}}, "RPBE against r²SCAN+rVV10": {"on_each_member's_sign": {"agree": 2, "disagree": 0}, "on_each_pair's_order": {"agree": 0, "disagree": 0, "too_close_to_tell": 1}, "mean_difference": -0.835, "mean_absolute_difference_as_percent_of_the_mean_size": 38.0, "mean_absolute_difference_in_changes_between_members_as_percent_of_their_mean_size": 62.5}, "rev-vdW-DF2 against r²SCAN+rVV10": {"on_each_member's_sign": {"agree": 2, "disagree": 0}, "on_each_pair's_order": {"agree": 0, "disagree": 0, "too_close_to_tell": 1}, "mean_difference": -0.12, "mean_absolute_difference_as_percent_of_the_mean_size": 5.5, "mean_absolute_difference_in_changes_between_members_as_percent_of_their_mean_size": 75.0}}}]}